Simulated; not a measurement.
{"formula": "DyVO4", "space_group": "I4_1/amd", "property": "the band gap in LAK, TASK, mTASK or HLE17, semilocal stand-ins for a hybrid", "method": {"name": "a meta-GGA made for gaps, starting from the crystal as relaxed in r²SCAN", "program": "VASP 6.6.1", "settings": {"functional": "HLE17"}, "run_in": "HLE17", "in_general": "Each meta-GGA is self-consistent on the ground state's structure and magnetic order, without spin–orbit coupling. In our tests against measured gaps, mean errors for s–p semiconductors and wide-gap insulators were: TASK +0.1 and −0.5 eV, mTASK +0.4 and +0.5, LAK −0.2 and −2.4, HLE17 −0.3 and −1.7, and r²SCAN −0.6 and −2.5. All were low for oxides with empty d shells, and TASK averaged −0.7 in oxides and fluorides. VASP gives the levels, and our own scripts find the band edges. Any check in GPAW calls Libxc through a wrapper of our own for LAK and HLE17, and makes some of its PAW files afresh.", "caveats": ["HLE17's authors scaled its exchange and correlation empirically, partly to match semiconductors' measured band gaps, and this crystal may have been among those used.", "Our PAW files hold the 4f electrons of Dy in the core, as those of a trivalent ion, so its 4f moments and levels are left out unless a method treats that shell by name."]}, "structure": {"origin_choice": 2, "cell": {"a": 7.121, "c": 6.269}, "sites": [["Dy", "4a", 0, 0.75, 0.125], ["V", "4b", 0, 0.25, 0.375], ["O", "16h", 0, 0.066, 0.2007]], "relaxed_in": "r²SCAN", "starting_structure": "a measured one from the Crystallography Open Database"}, "values": {"band_gap_in_HLE17_in_eV": 3.05, "excess_of_the_least_direct_gap_over_the_band_gap_in_HLE17_in_eV": 0}, "notes_on_the_results": {"notes": ["Band gap in HLE17, by VASP, on the structure that r²SCAN gave: 3.05 eV, direct, at Γ.", "Band gap in r²SCAN itself, by our DFT code in the ground state: 3.34 eV, direct, at Γ."]}, "run_times": {"this_calculation": ["VASP, HLE17 ground state and band-edge search (12 atoms, 4×4×4 k-mesh): 3.9 min on 16 vCPUs (AMD EPYC)."]}}